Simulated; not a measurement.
{"formula": "SrEr2S4", "space_group": "Pnma", "property": "electronic permittivity and Born charges", "method": {"name": "HSE06 perturbation theory, with the ions held, on the structure from r²SCAN", "program": "our DFT code", "known_error": "In our tests of HSE06 on 19 crystals without moments, the electronic permittivity was typically 2% from the measured one, and at worst 35% too low, but no tested crystal had 4f in the core."}, "notes": ["The indices and the reflectance, at normal incidence, hold well below the gap and above the vibrations, and the polarisability is by Clausius and Mossotti's relation. A single permittivity is a mean over directions, and the single index and the reflectance follow from the mean electronic permittivity. The principal indices are listed lowest first, and the birefringence is their spread.", "Tensors have x along a and y in the plane of a and b, and a Born tensor is that of the atom at its site's listed position, with a row for each direction of the field. An element's sites are numbered in the structure's order.", "The structure's stability wasn't tested in HSE06.", "The remaining notes are on the crystal's structure and ground state.", "Er is calculated as trivalent, with its 4f electrons held in the core, so their moment and levels are left out. Its PAW file is pslibrary's, regenerated with an added f projector that was set by agreement with VASP.", "The gap in r²SCAN is usually too narrow, but the 4f levels that are left out, above all Pr's and Tb's, can really lie inside a wide gap, and make the real one narrower still."], "caution": "Some of these results are doubtful; see the notes after them.", "structure": {"cell": {"a": 11.975, "b": 3.95, "c": 14.222}, "sites": [["Sr", "4c", 0.2412, 0.25, 0.1627], ["Er", "4c", 0.0649, 0.25, 0.3895], ["Er", "4c", 0.0819, 0.25, 0.8999], ["S", "4c", 0.0867, 0.25, 0.5773], ["S", "4c", 0.2941, 0.25, 0.8288], ["S", "4c", 0.3722, 0.25, 0.5276], ["S", "4c", 0.475, 0.25, 0.2841]], "relaxed_in": "r²SCAN", "starting_structure": "a calculated one from the Materials Project"}, "values": {"electronic_permittivity": 5.28, "refractive_index": 2.3, "principal_refractive_indices": [2.258, 2.309, 2.324], "birefringence": 0.066, "reflectance_below_the_gap": 0.155, "electronic_polarisability_Å3_per_formula_unit": 23.6, "electronic_permittivity_tensor": [[5.1, 0, 0], [0, 5.4, 0], [0, 0, 5.33]], "born_charges_e": [{"site": "Sr", "mean": 2.61, "tensor": [[2.83, 0, 0.02], [0, 2.39, 0], [0.12, 0, 2.62]]}, {"site": "Er1", "mean": 3.8, "tensor": [[3.22, 0, -0.19], [0, 4.06, 0], [-0.07, 0, 4.12]]}, {"site": "Er2", "mean": 3.72, "tensor": [[3.36, 0, -0.39], [0, 4.23, 0], [-0.28, 0, 3.57]]}, {"site": "S1", "mean": -2.49, "tensor": [[-2.29, 0, -0.09], [0, -2.73, 0], [0.05, 0, -2.46]]}, {"site": "S2", "mean": -2.55, "tensor": [[-2.92, 0, -0.1], [0, -2.72, 0], [-0.1, 0, -2.01]]}, {"site": "S3", "mean": -2.51, "tensor": [[-2.22, 0, 0.09], [0, -2.73, 0], [-0.02, 0, -2.58]]}, {"site": "S4", "mean": -2.58, "tensor": [[-1.99, 0, 0.47], [0, -2.5, 0], [0.57, 0, -3.26]]}]}, "ground_state": {"method": "r²SCAN", "program": "our DFT code", "energy_above_hull_meV_per_atom": 0, "magnetic_order_without_4f_moments": "none"}, "notes_on_the_results": {"notes": ["The field's k-mesh was a little too coarse. So HSE06's response is corrected by two thirds of the change that r²SCAN shows from that mesh to a converged one, since HSE06's electronic permittivity changed by about that share in our tests. Uncorrected, the mean electronic permittivity is 5.18."]}, "run_times": {"this_property": ["Our DFT code, HSE06 single point (28 atoms, 8 k-points): 3.6 min on 16 vCPUs (Intel Xeon).", "Our DFT code, HSE06 DFPT permittivity and Born charges with their ground state (28 atoms, 8 k-points): 25 min on 32 vCPUs (Intel Xeon).", "Our DFT code, r²SCAN DFPT permittivity and Born charges with their ground state, 2 runs (28 atoms): 2.6 min (8 k-points) and 11 min (24 k-points, 160-point k-mesh for the field's response in a reduced basis) on 16 vCPUs.", "Together these used 18 vCPU-hours."]}}